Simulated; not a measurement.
{"material": "ScSb on c-BN(110)", "family": "contacts to nitride semiconductors", "design": {"semiconductor": "c-BN", "face": "(110)", "contact": "ScSb"}, "name": "ScSb on c-BN(110)", "semiconductor": "c-BN", "semiconductor_face": "(110)", "contact": "ScSb", "contact_structure": "relaxed from COD 1527139", "contact_space_group": "Fm-3m", "spin": "none, so any magnetic order is left out", "terminating_element": null, "segregated_element": null, "method": "Periodic cells of alternating semiconductor and contact, each with two interfaces and its own orientation of the contact, which takes the strain. The learned potential PET-MAD chose each cell's endings and arrangement. Our DFT code then relaxed all but the semiconductor's middle in r²SCAN (PAW, 480 eV). A barrier joins r²SCAN's Fermi level to the bulk's HSE06 band edges through the electrostatic potential in that middle, with spin–orbit coupling in the valence edge. It and the interface energy are means of the cell's two interfaces. The interface energy is against the bulk semiconductor and the strained contact, whose strain energy is the learned potential's, at the chemical potentials given, which are in the middle of any range that is left free, and against the pure element for any added atoms. That with no reservoir has each cell at the potentials that favour it least, of those that the two crystals allow. A relaxation has settled once its forces are under 0.12 eV/Å and the next step promises under 0.03 eV, or once they are under 0.35 eV/Å and two steps have gained under 0.03 eV.", "check_against_measurements": {"summary": "This method failed its comparison with measurements on such contacts. Against published electron barriers of 13 contacts on GaN and AlN, it was 1.16 eV off (root mean square), though studies of n-type and p-type layers differ by more than that among themselves. Within one study, the difference between two contacts was 1.00 eV off, which is worse than the 0.42 eV of predicting none. AlGaN₂, BN, most compounds and interface energies are unchecked. That comparison came before the search was made to favour stoichiometric faces, and a rerun of most of its cases was still worse than predicting none. The calculated gaps of GaN and AlN are 3.15 and 5.61 eV, against a measured 3.43 (Liu et al., MRS Proceedings) and 6.02 (Physical Review B 82, 075208, 2010). So these values are this method's, and aren't known to be a real contact's.", "properties": {}}, "notes": ["every interface is clean and at 0 K; the search lets the outer 3 to 4 Å of each crystal mix, which for a reactive metal can take up most or all of the contact, as that may be only 11 Å thick", "the search is short and can miss the lowest arrangement, and the barriers have no image lowering or band bending", "the k-mesh is shifted to leave out the zone's centre, so states at a band's very edge aren't sampled; a negative barrier means that the Fermi level lies in the band, and its size is rough", "VASP supplied the band edges' small steps from the k-mesh to the true extrema, and the spin–orbit shift", "in choosing the cells, any more or less N than a stoichiometric face has was priced at whichever end of the semiconductor's range of chemical potentials favours it least"], "electron_barrier_eV": 2.37, "hole_barrier_eV": 3.41, "hse06_band_gap_eV": 5.78, "interface_energy_J_per_m2": 3.1, "interface_energy_with_no_reservoir_J_per_m2": 3.77, "values_are": "means over the cells", "cells_without_a_result": 0, "barrier_standard_error_eV": 0.4, "barrier_standard_error_is": "from the difference between a cell's two interfaces", "chemical_potentials_against_the_elements_eV": {"B": -1.32, "N": -1.32, "Sc": -1.14, "Sb": -1.14}, "cells": [{"contact_face": "(110)", "contact_strains_percent": [6.4, 6.4], "area_angstrom2": 27.7, "formula": "B45N45Sb7Sc9", "electron_barrier_eV": 2.17, "hole_barrier_eV": 3.61, "interface_energy_J_per_m2": 3.0, "k_mesh": [6, 4, 1], "largest_force_eV_per_angstrom": 0.238, "relaxation_settled": true, "thickest_mixed_layer_angstrom": 0.0, "contact_atoms": 16, "contact_atoms_over_3.6_angstrom_from_the_semiconductors": 10, "structure_from_the_learned_potential": {"lattice_angstrom": [[2.555, 3.613, 0.0], [-5.11, 3.613, 0.0], [2.542, 0.009, 34.746]], "species": ["Sc", "Sb", "Sb", "Sc", "Sc", "N", "N", "B", "N", "B", "B", "N", "N", "B", "B", "N", "B", "N", "N", "B", "N", "B", "B", "N", "B", "B", "N", "N", "B", "N", "N", "N", "B", "B", "B", "N", "N", "N", "B", "B", "B", "N", "N", "N", "B", "B", "B", "N", "N", "N", "B", "B", "B", "N", "N", "N", "B", "B", "B", "N", "N", "N", "B", "B", "B", "B", "N", "B", "N", "N", "B", "N", "N", "B", "B", "B", "N", "B", "B", "B", "N", "N", "N", "B", "N", "B", "N", "B", "N", "B", "B", "N", "B", "N", "N", "Sc", "Sc", "Sb", "Sb", "Sc", "Sc", "Sb", "Sc", "Sb", "Sc", "Sb"], "cartesian_positions_angstrom": [[-3.571, 4.31, -12.954], [-1.162, 2.558, -12.534], [-2.513, 6.285, -11.03], [-0.342, 4.584, -10.354], [0.208, 1.625, -10.007], [-1.26, 0.865, -8.339], [-1.277, 4.461, -8.32], [-0.0, 3.596, -8.267], [-3.843, 4.434, -8.28], [-0.011, 0.073, -8.114], [-2.544, 3.767, -8.093], [-2.55, 2.672, -7.067], [-2.566, 6.265, -7.048], [-1.266, 5.393, -7.049], [-1.271, 1.784, -7.041], [0.003, 2.67, -7.021], [1.258, 1.786, -6.995], [-1.28, 0.886, -5.756], [-1.275, 4.502, -5.756], [0.001, 3.597, -5.734], [-3.834, 4.493, -5.738], [-2.55, 3.607, -5.718], [-0.006, -0.012, -5.713], [-2.555, 2.699, -4.477], [-1.276, 5.408, -4.465], [-1.276, 1.797, -4.464], [-2.557, 6.309, -4.471], [-0.002, 2.699, -4.469], [1.273, 1.797, -4.454], [-1.278, 4.517, -3.194], [-3.832, 4.517, -3.194], [-1.278, 0.903, -3.194], [-2.555, 3.613, -3.194], [-5.11, 3.613, -3.194], [0.0, 3.613, -3.194], [-2.555, 2.71, -1.916], [-2.555, 6.323, -1.916], [0.0, 2.71, -1.916], [-1.278, 5.42, -1.916], [1.278, 1.807, -1.916], [-1.278, 1.807, -1.916], [-1.278, 4.517, -0.639], [-3.832, 4.517, -0.639], [-1.278, 0.903, -0.639], [-2.555, 3.613, -0.639], [0.0, 0.0, -0.639], [0.0, 3.613, -0.639], [-2.555, 2.71, 0.639], [-2.555, 6.323, 0.639], [0.0, 2.71, 0.639], [-1.278, 5.42, 0.639], [-3.832, 5.42, 0.639], [-1.278, 1.807, 0.639], [-1.278, 4.517, 1.916], [-3.832, 4.517, 1.916], [-1.278, 0.903, 1.916], [-2.555, 3.613, 1.916], [-5.11, 3.613, 1.916], [0.0, 3.613, 1.916], [-2.555, 2.71, 3.194], [-2.555, 6.323, 3.194], [0.0, 2.71, 3.194], [-1.278, 5.42, 3.194], [1.278, 1.807, 3.194], [-1.278, 1.807, 3.194], [-2.551, 3.615, 4.458], [-1.275, 4.517, 4.467], [0.004, 3.618, 4.456], [-1.276, 0.906, 4.473], [-3.833, 4.512, 4.475], [-0.002, -0.001, 4.464], [-2.553, 6.312, 5.744], [-2.553, 2.699, 5.744], [-1.276, 5.416, 5.724], [-1.27, 1.803, 5.738], [1.28, 1.802, 5.74], [0.004, 2.708, 5.748], [-2.558, 3.609, 6.984], [0.007, 3.616, 6.993], [-2.555, 7.216, 7.007], [-1.279, 4.505, 7.008], [-3.833, 4.505, 7.03], [-1.273, 0.902, 7.031], [-1.295, 5.409, 8.265], [-2.555, 6.29, 8.296], [-3.833, 5.408, 8.312], [-2.568, 2.662, 8.318], [-1.268, 1.792, 8.324], [0.001, 2.687, 8.347], [0.012, 3.786, 9.364], [-2.568, 3.701, 9.375], [-1.29, 4.441, 9.549], [-5.104, 3.608, 9.542], [1.284, 4.468, 9.585], [-3.814, 4.49, 9.606], [-2.352, 5.253, 11.273], [-0.354, 0.98, 11.629], [-2.522, 2.686, 12.303], [1.384, 2.568, 13.805], [-1.022, 4.32, 14.222], [0.057, 0.814, 15.976], [-2.473, 2.631, 16.077], [-1.135, 4.391, 18.006], [1.387, 2.587, 18.008], [0.059, 0.809, 20.038], [-2.473, 2.627, 19.943]]}, "structure_relaxed_in_r2scan": {"lattice_angstrom": [[2.555, 3.613, 0.0], [-5.11, 3.613, 0.0], [2.562, -0.004, 34.513]], "species": ["Sc", "Sb", "Sb", "Sc", "Sc", "N", "N", "B", "N", "B", "B", "N", "N", "B", "B", "N", "B", "N", "N", "B", "N", "B", "B", "N", "B", "B", "N", "N", "B", "N", "N", "N", "B", "B", "B", "N", "N", "N", "B", "B", "B", "N", "N", "N", "B", "B", "B", "N", "N", "N", "B", "B", "B", "N", "N", "N", "B", "B", "B", "N", "N", "N", "B", "B", "B", "B", "N", "B", "N", "N", "B", "N", "N", "B", "B", "B", "N", "B", "B", "B", "N", "N", "N", "B", "N", "B", "N", "B", "N", "B", "B", "N", "B", "N", "N", "Sc", "Sc", "Sb", "Sb", "Sc", "Sc", "Sb", "Sc", "Sb", "Sc", "Sb"], "cartesian_positions_angstrom": [[-3.646, 4.421, -12.864], [-1.224, 2.617, -12.458], [-2.551, 6.384, -10.955], [-0.366, 4.621, -10.392], [0.198, 1.701, -9.938], [-1.27, 0.895, -8.304], [-1.276, 4.501, -8.293], [-0.006, 3.621, -8.306], [-3.841, 4.454, -8.252], [-0.019, 0.074, -8.156], [-2.54, 3.808, -8.084], [-2.548, 2.709, -7.052], [-2.569, 6.301, -7.033], [-1.271, 5.432, -7.062], [-1.269, 1.809, -7.06], [0.002, 2.695, -7.024], [1.26, 1.811, -7.014], [-1.282, 0.902, -5.747], [-1.274, 4.523, -5.748], [-0.0, 3.611, -5.754], [-3.837, 4.512, -5.729], [-2.551, 3.627, -5.726], [-0.008, 0.004, -5.731], [-2.555, 2.709, -4.473], [-1.276, 5.42, -4.473], [-1.278, 1.806, -4.474], [-2.556, 6.32, -4.469], [-0.002, 2.709, -4.468], [1.274, 1.809, -4.463], [-1.278, 4.517, -3.194], [-3.832, 4.517, -3.194], [-1.278, 0.903, -3.194], [-2.555, 3.613, -3.194], [-5.11, 3.613, -3.194], [0.0, 3.613, -3.194], [-2.555, 2.71, -1.916], [-2.555, 6.323, -1.916], [0.0, 2.71, -1.916], [-1.278, 5.42, -1.916], [1.278, 1.807, -1.916], [-1.278, 1.807, -1.916], [-1.278, 4.517, -0.639], [-3.832, 4.517, -0.639], [-1.278, 0.903, -0.639], [-2.555, 3.613, -0.639], [0.0, 0.0, -0.639], [0.0, 3.613, -0.639], [-2.555, 2.71, 0.639], [-2.555, 6.323, 0.639], [0.0, 2.71, 0.639], [-1.278, 5.42, 0.639], [-3.832, 5.42, 0.639], [-1.278, 1.807, 0.639], [-1.278, 4.517, 1.916], [-3.832, 4.517, 1.916], [-1.278, 0.903, 1.916], [-2.555, 3.613, 1.916], [-5.11, 3.613, 1.916], [0.0, 3.613, 1.916], [-2.555, 2.71, 3.194], [-2.555, 6.323, 3.194], [0.0, 2.71, 3.194], [-1.278, 5.42, 3.194], [1.278, 1.807, 3.194], [-1.278, 1.807, 3.194], [-2.554, 3.618, 4.464], [-1.272, 4.515, 4.466], [0.003, 3.612, 4.468], [-1.281, 0.907, 4.473], [-3.834, 4.516, 4.471], [-0.004, 0.002, 4.469], [-2.556, 6.328, 5.746], [-2.556, 2.714, 5.742], [-1.281, 5.427, 5.733], [-1.275, 1.814, 5.748], [1.28, 1.809, 5.749], [0.004, 2.714, 5.754], [-2.56, 3.621, 7.007], [0.006, 3.63, 7.007], [-2.555, 7.231, 7.031], [-1.28, 4.518, 6.999], [-3.834, 4.519, 7.022], [-1.274, 0.915, 7.023], [-1.296, 5.426, 8.287], [-2.551, 6.314, 8.3], [-3.82, 5.424, 8.336], [-2.57, 2.69, 8.31], [-1.27, 1.823, 8.337], [0.012, 2.709, 8.331], [0.016, 3.812, 9.36], [-2.573, 3.694, 9.428], [-1.285, 4.461, 9.528], [-5.115, 3.627, 9.583], [1.279, 4.507, 9.569], [-3.824, 4.512, 9.581], [-2.355, 5.319, 11.217], [-0.368, 1.012, 11.67], [-2.55, 2.775, 12.237], [1.333, 2.619, 13.739], [-1.089, 4.424, 14.146], [0.018, 0.882, 15.875], [-2.518, 2.718, 15.981], [-1.209, 4.5, 17.898], [1.31, 2.682, 17.898], [0.021, 0.878, 19.92], [-2.516, 2.716, 19.815]]}}, {"contact_face": "(100)", "contact_strains_percent": [6.4, 0.3], "area_angstrom2": 55.4, "formula": "B89N90Sb12Sc15", "electron_barrier_eV": 2.58, "hole_barrier_eV": 3.2, "interface_energy_J_per_m2": 3.2, "rough_electron_barriers_at_the_semiconductors_upper_and_lower_faces_from_the_field_in_its_middle_eV": [3.37, 1.79], "k_mesh": [6, 2, 1], "largest_force_eV_per_angstrom": 0.207, "relaxation_settled": true, "thickest_mixed_layer_angstrom": 0.0, "contact_atoms": 27, "contact_atoms_over_3.6_angstrom_from_the_semiconductors": 21, "structure_from_the_learned_potential": {"lattice_angstrom": [[2.555, 3.613, 0.0], [-10.22, 7.227, 0.0], [1.593, -3.461, 34.289]], "species": ["Sc", "Sc", "Sc", "Sb", "Sb", "Sb", "Sc", "Sc", "N", "N", "N", "N", "N", "N", "B", "B", "B", "B", "B", "B", "N", "N", "N", "B", "B", "B", "N", "N", "B", "B", "N", "B", "N", "N", "N", "N", "N", "N", "B", "B", "B", "B", "B", "B", "B", "B", "N", "N", "B", "B", "N", "B", "N", "N", "N", "B", "N", "N", "N", "N", "N", "N", "B", "B", "B", "B", "B", "B", "N", "N", "N", "N", "N", "N", "B", "B", "B", "B", "B", "B", "N", "N", "N", "N", "N", "N", "B", "B", "B", "B", "B", "B", "N", "N", "N", "N", "N", "N", "B", "B", "B", "B", "B", "B", "N", "N", "N", "N", "N", "N", "B", "B", "B", "B", "B", "B", "N", "N", "N", "N", "N", "N", "B", "B", "B", "B", "B", "B", "B", "N", "N", "N", "B", "B", "N", "N", "N", "B", "B", "B", "N", "B", "B", "N", "N", "N", "B", "N", "N", "B", "B", "B", "B", "B", "N", "B", "B", "N", "N", "N", "B", "N", "N", "B", "N", "B", "N", "N", "N", "B", "B", "N", "B", "N", "B", "B", "B", "B", "B", "B", "B", "N", "N", "N", "N", "N", "N", "Sc", "Sb", "Sb", "Sb", "Sc", "Sc", "Sc", "Sc", "Sc", "Sc", "Sb", "Sb", "Sb", "Sc", "Sc", "Sc", "Sb", "Sb", "Sb"], "cartesian_positions_angstrom": [[-6.583, 6.411, -12.734], [-2.89, 3.804, -12.709], [0.275, 1.557, -12.7], [-6.976, 9.399, -12.427], [-0.063, 4.51, -12.313], [-3.446, 6.952, -12.103], [-5.455, 8.283, -10.228], [-4.888, 5.265, -10.104], [-3.798, 8.051, -8.358], [-3.841, 4.418, -8.324], [-8.946, 8.042, -8.313], [-1.28, 4.434, -8.313], [1.28, 4.434, -8.325], [-6.386, 8.077, -8.298], [-5.108, 7.184, -8.258], [-7.682, 7.389, -8.081], [-2.526, 3.755, -8.083], [0.008, 3.78, -8.077], [-0.008, 0.164, -8.076], [-5.108, 3.731, -8.049], [-7.652, 6.273, -7.061], [-2.558, 2.667, -7.066], [-0.0, 2.663, -7.069], [-1.274, 1.778, -7.064], [-1.273, 5.384, -7.046], [1.282, 1.788, -7.047], [-2.564, 6.266, -7.051], [-7.658, 9.896, -7.059], [-6.384, 5.395, -7.025], [-6.378, 9.006, -7.034], [-5.106, 6.273, -7.03], [-3.844, 5.405, -6.986], [-6.39, 4.503, -5.758], [-8.937, 8.12, -5.751], [-1.275, 4.505, -5.752], [-6.389, 8.116, -5.754], [-1.274, 0.897, -5.753], [-3.835, 4.505, -5.746], [-5.112, 7.222, -5.73], [-2.551, 3.608, -5.715], [0.005, -0.002, -5.718], [0.004, 3.603, -5.721], [-7.664, 7.226, -5.716], [-5.112, 3.614, -5.699], [-6.389, 9.023, -4.466], [1.28, 1.795, -4.46], [-2.556, 2.706, -4.474], [-7.666, 9.928, -4.476], [-1.277, 1.799, -4.46], [-6.386, 5.416, -4.458], [0.004, 2.698, -4.472], [-1.272, 5.41, -4.463], [-5.111, 6.319, -4.473], [-2.556, 6.315, -4.47], [-7.665, 6.312, -4.476], [-3.835, 5.418, -4.45], [-6.387, 8.13, -3.194], [-3.832, 4.517, -3.194], [-6.387, 4.517, -3.194], [-1.278, 4.517, -3.194], [-8.942, 8.13, -3.194], [-1.278, 0.903, -3.194], [-7.665, 7.227, -3.194], [-5.11, 3.613, -3.194], [-5.11, 7.227, -3.194], [-2.555, 3.613, -3.194], [-10.22, 7.227, -3.194], [0.0, 3.613, -3.194], [-7.665, 6.323, -1.916], [-2.555, 6.323, -1.916], [-5.11, 6.323, -1.916], [-2.555, 2.71, -1.916], [-7.665, 9.936, -1.916], [0.0, 2.71, -1.916], [-6.387, 9.033, -1.916], [-3.832, 5.42, -1.916], [-6.387, 5.42, -1.916], [-1.278, 5.42, -1.916], [1.278, 1.807, -1.916], [-1.278, 1.807, -1.916], [-6.387, 8.13, -0.639], [-3.832, 4.517, -0.639], [-6.387, 4.517, -0.639], [-1.278, 4.517, -0.639], [-8.942, 8.13, -0.639], [-1.278, 0.903, -0.639], [-7.665, 7.227, -0.639], [-5.11, 3.613, -0.639], [-5.11, 7.227, -0.639], [-2.555, 3.613, -0.639], [0.0, 0.0, -0.639], [0.0, 3.613, -0.639], [-7.665, 6.323, 0.639], [-2.555, 6.323, 0.639], [-5.11, 6.323, 0.639], [-2.555, 2.71, 0.639], [-7.665, 9.936, 0.639], [0.0, 2.71, 0.639], [-6.387, 9.033, 0.639], [-3.832, 5.42, 0.639], [-6.387, 5.42, 0.639], [-1.278, 5.42, 0.639], [-8.942, 9.033, 0.639], [-1.278, 1.807, 0.639], [-6.387, 8.13, 1.916], [-3.832, 4.517, 1.916], [-6.387, 4.517, 1.916], [-1.278, 4.517, 1.916], [-8.942, 8.13, 1.916], [-1.278, 0.903, 1.916], [-7.665, 7.227, 1.916], [-5.11, 3.613, 1.916], [-5.11, 7.227, 1.916], [-2.555, 3.613, 1.916], [-10.22, 7.227, 1.916], [0.0, 3.613, 1.916], [-7.665, 6.323, 3.194], [-2.555, 6.323, 3.194], [-5.11, 6.323, 3.194], [-2.555, 2.71, 3.194], [-7.665, 9.936, 3.194], [0.0, 2.71, 3.194], [-6.387, 9.033, 3.194], [-3.832, 5.42, 3.194], [-6.387, 5.42, 3.194], [-1.278, 5.42, 3.194], [1.278, 1.807, 3.194], [-1.278, 1.807, 3.194], [-5.1, 7.239, 4.456], [-6.381, 8.138, 4.459], [-6.383, 4.529, 4.454], [-3.83, 4.525, 4.461], [-5.107, 3.626, 4.463], [-7.659, 7.233, 4.465], [-1.276, 4.517, 4.465], [-8.94, 8.133, 4.474], [-1.28, 0.91, 4.468], [-2.553, 3.619, 4.465], [-0.005, 0.004, 4.47], [0.004, 3.615, 4.474], [-5.108, 6.331, 5.734], [-6.387, 9.046, 5.726], [-6.384, 5.432, 5.722], [-7.664, 9.94, 5.737], [-7.662, 6.332, 5.744], [-2.552, 6.327, 5.745], [-3.832, 5.428, 5.73], [-0.002, 2.7, 5.759], [-2.557, 2.701, 5.741], [-1.275, 5.416, 5.734], [1.282, 1.806, 5.759], [-1.277, 1.793, 5.756], [-5.1, 7.247, 6.97], [-5.107, 3.625, 6.989], [-6.366, 8.138, 6.993], [-7.658, 7.245, 6.993], [-2.558, 3.606, 6.987], [-6.378, 4.535, 7.005], [-3.835, 4.523, 7.011], [-1.283, 4.51, 7.019], [0.002, 3.59, 7.024], [-1.282, 0.878, 7.032], [-8.946, 8.113, 7.04], [0.004, -0.018, 7.035], [-7.649, 9.895, 8.234], [-6.383, 9.08, 8.273], [-5.093, 6.328, 8.31], [-2.581, 2.682, 8.311], [-2.569, 6.312, 8.319], [-6.376, 5.464, 8.316], [-3.833, 5.434, 8.322], [-7.639, 6.355, 8.316], [-1.302, 5.422, 8.337], [-0.017, 2.669, 8.36], [-8.916, 9.031, 8.362], [-1.283, 1.756, 8.389], [-5.064, 7.455, 9.321], [-2.594, 3.788, 9.318], [-5.112, 3.811, 9.332], [-0.069, 3.817, 9.355], [-7.592, 7.482, 9.361], [-3.85, 4.472, 9.556], [-6.361, 4.502, 9.566], [-6.316, 8.127, 9.561], [-1.35, 4.455, 9.579], [1.139, 4.502, 9.617], [-8.761, 8.216, 9.725], [-7.688, 10.452, 10.291], [-5.752, 8.959, 12.866], [-2.321, 6.49, 12.851], [1.112, 4.08, 12.97], [-5.299, 5.834, 13.107], [-1.907, 3.534, 13.15], [-8.678, 8.316, 13.272], [-2.319, 6.5, 15.782], [-5.72, 8.931, 15.828], [1.096, 4.083, 15.882], [-5.302, 5.91, 15.954], [-1.891, 3.489, 16.006], [-8.706, 8.318, 16.09], [-8.708, 8.302, 18.976], [-5.288, 5.887, 18.868], [-1.904, 3.507, 18.934], [1.052, 4.121, 18.824], [-5.718, 8.9, 18.782], [-2.295, 6.489, 18.744]]}, "structure_relaxed_in_r2scan": {"lattice_angstrom": [[2.555, 3.613, 0.0], [-10.22, 7.227, 0.0], [1.79, -3.54, 34.347]], "species": ["Sc", "Sc", "Sc", "Sb", "Sb", "Sb", "Sc", "Sc", "N", "N", "N", "N", "N", "N", "B", "B", "B", "B", "B", "B", "N", "N", "N", "B", "B", "B", "N", "N", "B", "B", "N", "B", "N", "N", "N", "N", "N", "N", "B", "B", "B", "B", "B", "B", "B", "B", "N", "N", "B", "B", "N", "B", "N", "N", "N", "B", "N", "N", "N", "N", "N", "N", "B", "B", "B", "B", "B", "B", "N", "N", "N", "N", "N", "N", "B", "B", "B", "B", "B", "B", "N", "N", "N", "N", "N", "N", "B", "B", "B", "B", "B", "B", "N", "N", "N", "N", "N", "N", "B", "B", "B", "B", "B", "B", "N", "N", "N", "N", "N", "N", "B", "B", "B", "B", "B", "B", "N", "N", "N", "N", "N", "N", "B", "B", "B", "B", "B", "B", "B", "N", "N", "N", "B", "B", "N", "N", "N", "B", "B", "B", "N", "B", "B", "N", "N", "N", "B", "N", "N", "B", "B", "B", "B", "B", "N", "B", "B", "N", "N", "N", "B", "N", "N", "B", "N", "B", "N", "N", "N", "B", "B", "N", "B", "N", "B", "B", "B", "B", "B", "B", "B", "N", "N", "N", "N", "N", "N", "Sc", "Sb", "Sb", "Sb", "Sc", "Sc", "Sc", "Sc", "Sc", "Sc", "Sb", "Sb", "Sb", "Sc", "Sc", "Sc", "Sb", "Sb", "Sb"], "cartesian_positions_angstrom": [[-6.823, 6.536, -12.685], [-3.046, 3.937, -12.656], [0.104, 1.676, -12.668], [-7.183, 9.514, -12.418], [-0.219, 4.633, -12.333], [-3.624, 7.041, -12.124], [-5.661, 8.342, -10.238], [-5.024, 5.371, -10.063], [-3.798, 8.087, -8.322], [-3.848, 4.441, -8.331], [-8.964, 8.066, -8.31], [-1.287, 4.459, -8.297], [1.264, 4.466, -8.293], [-6.404, 8.125, -8.266], [-5.118, 7.216, -8.302], [-7.679, 7.384, -8.148], [-2.543, 3.782, -8.088], [-0.003, 3.794, -8.084], [-0.016, 0.183, -8.078], [-5.121, 3.759, -8.04], [-7.658, 6.308, -7.061], [-2.567, 2.696, -7.054], [-0.006, 2.691, -7.058], [-1.283, 1.814, -7.074], [-1.281, 5.416, -7.065], [1.273, 1.806, -7.08], [-2.568, 6.288, -7.036], [-7.674, 9.92, -7.049], [-6.386, 5.422, -7.056], [-6.382, 9.042, -7.057], [-5.112, 6.306, -7.024], [-3.86, 5.428, -7.027], [-6.389, 4.517, -5.747], [-8.945, 8.131, -5.749], [-1.287, 4.514, -5.745], [-6.386, 8.135, -5.747], [-1.282, 0.908, -5.746], [-3.841, 4.512, -5.746], [-5.114, 7.231, -5.75], [-2.563, 3.616, -5.726], [-0.002, 0.005, -5.732], [-0.001, 3.618, -5.733], [-7.661, 7.237, -5.745], [-5.123, 3.62, -5.713], [-6.386, 9.032, -4.471], [1.279, 1.804, -4.471], [-2.559, 2.708, -4.475], [-7.666, 9.935, -4.475], [-1.278, 1.804, -4.469], [-6.39, 5.423, -4.467], [-0.002, 2.709, -4.476], [-1.28, 5.416, -4.468], [-5.111, 6.325, -4.473], [-2.559, 6.32, -4.471], [-7.665, 6.325, -4.48], [-3.842, 5.421, -4.462], [-6.387, 8.13, -3.194], [-3.832, 4.517, -3.194], [-6.387, 4.517, -3.194], [-1.278, 4.517, -3.194], [-8.942, 8.13, -3.194], [-1.278, 0.903, -3.194], [-7.665, 7.227, -3.194], [-5.11, 3.613, -3.194], [-5.11, 7.227, -3.194], [-2.555, 3.613, -3.194], [-10.22, 7.227, -3.194], [0.0, 3.613, -3.194], [-7.665, 6.323, -1.916], [-2.555, 6.323, -1.916], [-5.11, 6.323, -1.916], [-2.555, 2.71, -1.916], [-7.665, 9.936, -1.916], [0.0, 2.71, -1.916], [-6.387, 9.033, -1.916], [-3.832, 5.42, -1.916], [-6.387, 5.42, -1.916], [-1.278, 5.42, -1.916], [1.278, 1.807, -1.916], [-1.278, 1.807, -1.916], [-6.387, 8.13, -0.639], [-3.832, 4.517, -0.639], [-6.387, 4.517, -0.639], [-1.278, 4.517, -0.639], [-8.942, 8.13, -0.639], [-1.278, 0.903, -0.639], [-7.665, 7.227, -0.639], [-5.11, 3.613, -0.639], [-5.11, 7.227, -0.639], [-2.555, 3.613, -0.639], [0.0, 0.0, -0.639], [0.0, 3.613, -0.639], [-7.665, 6.323, 0.639], [-2.555, 6.323, 0.639], [-5.11, 6.323, 0.639], [-2.555, 2.71, 0.639], [-7.665, 9.936, 0.639], [0.0, 2.71, 0.639], [-6.387, 9.033, 0.639], [-3.832, 5.42, 0.639], [-6.387, 5.42, 0.639], [-1.278, 5.42, 0.639], [-8.942, 9.033, 0.639], [-1.278, 1.807, 0.639], [-6.387, 8.13, 1.916], [-3.832, 4.517, 1.916], [-6.387, 4.517, 1.916], [-1.278, 4.517, 1.916], [-8.942, 8.13, 1.916], [-1.278, 0.903, 1.916], [-7.665, 7.227, 1.916], [-5.11, 3.613, 1.916], [-5.11, 7.227, 1.916], [-2.555, 3.613, 1.916], [-10.22, 7.227, 1.916], [0.0, 3.613, 1.916], [-7.665, 6.323, 3.194], [-2.555, 6.323, 3.194], [-5.11, 6.323, 3.194], [-2.555, 2.71, 3.194], [-7.665, 9.936, 3.194], [0.0, 2.71, 3.194], [-6.387, 9.033, 3.194], [-3.832, 5.42, 3.194], [-6.387, 5.42, 3.194], [-1.278, 5.42, 3.194], [1.278, 1.807, 3.194], [-1.278, 1.807, 3.194], [-5.11, 7.236, 4.465], [-6.382, 8.138, 4.457], [-6.385, 4.522, 4.463], [-3.832, 4.518, 4.464], [-5.109, 3.618, 4.468], [-7.665, 7.239, 4.47], [-1.28, 4.516, 4.468], [-8.944, 8.134, 4.468], [-1.28, 0.903, 4.473], [-2.554, 3.613, 4.472], [-0.001, 0.001, 4.478], [0.0, 3.612, 4.48], [-5.104, 6.331, 5.735], [-6.387, 9.047, 5.738], [-6.386, 5.436, 5.74], [-7.666, 9.937, 5.736], [-7.659, 6.336, 5.738], [-2.556, 6.326, 5.74], [-3.833, 5.424, 5.742], [-0.004, 2.701, 5.757], [-2.56, 2.703, 5.745], [-1.279, 5.414, 5.753], [1.279, 1.805, 5.766], [-1.278, 1.793, 5.772], [-5.101, 7.255, 6.985], [-5.112, 3.633, 6.996], [-6.362, 8.143, 6.994], [-7.658, 7.258, 7.003], [-2.563, 3.613, 7.004], [-6.381, 4.543, 7.008], [-3.838, 4.53, 7.01], [-1.289, 4.513, 7.023], [-0.003, 3.602, 7.032], [-1.288, 0.889, 7.044], [-8.946, 8.122, 7.038], [-0.0, -0.011, 7.057], [-7.648, 9.892, 8.248], [-6.38, 9.091, 8.289], [-5.098, 6.341, 8.316], [-2.585, 2.694, 8.314], [-2.568, 6.322, 8.316], [-6.378, 5.474, 8.337], [-3.839, 5.447, 8.334], [-7.642, 6.367, 8.32], [-1.302, 5.434, 8.342], [-0.016, 2.675, 8.363], [-8.918, 9.036, 8.362], [-1.288, 1.772, 8.394], [-5.065, 7.458, 9.328], [-2.602, 3.792, 9.325], [-5.112, 3.811, 9.341], [-0.076, 3.82, 9.364], [-7.583, 7.487, 9.373], [-3.857, 4.48, 9.555], [-6.362, 4.501, 9.562], [-6.308, 8.139, 9.56], [-1.359, 4.462, 9.57], [1.125, 4.521, 9.626], [-8.755, 8.221, 9.724], [-7.694, 10.489, 10.292], [-5.722, 8.967, 12.974], [-2.298, 6.519, 13.003], [1.119, 4.109, 13.048], [-5.282, 5.882, 13.192], [-1.884, 3.547, 13.242], [-8.658, 8.346, 13.31], [-2.3, 6.524, 15.939], [-5.706, 8.948, 15.954], [1.114, 4.11, 15.995], [-5.285, 5.93, 16.03], [-1.865, 3.508, 16.09], [-8.687, 8.338, 16.12], [-8.683, 8.334, 19.004], [-5.289, 5.921, 18.928], [-1.884, 3.522, 19.011], [1.084, 4.137, 18.914], [-5.709, 8.934, 18.871], [-2.287, 6.517, 18.861]]}}], "notes_on_the_results": {"notes": ["the search could add or remove atoms at the chemical potentials given, as if from a reservoir, and the interface energy includes what that gained; had the two crystals been their only source, with pure elements left over, the same cells would give 3.77 J/m², or less if those elements reacted in turn"]}, "run_times": ["structure search with the learned potential PET-MAD, 2 runs (106 to 206 atoms): 424 to 779 s each on 16 vCPUs (Intel Xeon).", "r²SCAN relaxation in our DFT code, 2 runs (106 to 206 atoms): 267 to 1,065 s each on 16 vCPUs (Intel Xeon).", "r²SCAN single point in our DFT code (106 atoms): 394 s on 16 vCPUs (Intel Xeon).", "r²SCAN single point in our DFT code (206 atoms): 107 s on 16 vCPUs (Intel Xeon)."]}